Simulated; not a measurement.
{"formula": "C12H10Cl2CsN2O4", "space_group": "P-1", "property": "point defect", "of": {"defect": "C vacancy", "site": ["C", "2i", 0.2702, 0.8605, 0.1998]}, "method": {"name": "HSE06 supercell at one k-point, with the atoms held where r²SCAN+rVV10 left them after a search in PBEsol, and corrected for its size", "program": "VASP 6.6.1, with our DFT code for the band gap and the permittivities, and pydefect 0.10.1 for the correction"}, "notes": ["VASP then ran HSE06 on one of the defect's structures and on the perfect cell, with the atoms held. Those are the states that were stable in r²SCAN or might become so, and the hybrid hasn't tested any other charge. The valence-band top is the perfect cell's highest level, moved by r²SCAN's step from its k-point to the true top, and the gap of 0.8 eV is HSE06's by our DFT code.", "Each charge's spin was chosen at a k-point that splits degenerate levels, and in PBEsol unless another came close there, so a higher one may be the true one. Only the nearest neighbours are listed, so longer bonds may be left out."], "caution": "Some of these results are doubtful; see the notes after them.", "structure": {"cell": {"a": 5.947, "b": 10.595, "c": 12.365, "alpha": 108.86, "beta": 92.58, "gamma": 90.78}, "sites": [["Cs", "2i", 0.252, 0.4687, 0.1254], ["C", "2i", 0.2289, 0.0425, 0.9828], ["C", "2i", 0.21, 0.6124, 0.4448], ["C", "2i", 0.2315, 0.9269, 0.879], ["C", "2i", 0.2453, 0.014, 0.0899], ["C", "2i", 0.2417, 0.7995, 0.8825], ["C", "2i", 0.2551, 0.1266, 0.1902], ["C", "2i", 0.2566, 0.8848, 0.0939], ["C", "2i", 0.2579, 0.1625, 0.5456], ["C", "2i", 0.2572, 0.7701, 0.9903], ["C", "2i", 0.2702, 0.8605, 0.1998], ["C", "2i", 0.3885, 0.7226, 0.4922], ["C", "2i", 0.4221, 0.2792, 0.5841], ["O", "2i", 0.1841, 0.3475, 0.8607], ["O", "2i", 0.2158, 0.159, 0.9807], ["O", "2i", 0.275, 0.6546, -0.0076], ["O", "2i", 0.4001, 0.3721, 0.6725], ["N", "2i", 0.2614, 0.2211, 0.2703], ["N", "2i", 0.2791, 0.8421, 0.2872], ["H", "2i", 0.088, 0.6164, 0.5091], ["H", "2i", 0.1178, 0.624, 0.3703], ["H", "2i", 0.1207, 0.1752, 0.6034], ["H", "2i", 0.1917, 0.1493, 0.4585], ["H", "2i", 0.2015, 0.2588, 0.8657], ["H", "2i", 0.2504, 0.3475, 0.7899], ["H", "2i", 0.2836, 0.5138, 0.4195], ["H", "2i", 0.3147, 0.8211, 0.5125], ["H", "2i", 0.3474, 0.0718, 0.5418], ["H", "2i", 0.4664, 0.7203, 0.5736], ["Cl", "2i", 0.2265, 0.9627, 0.7536], ["Cl", "2i", 0.2422, 0.6634, 0.7618]], "relaxed_in": "r²SCAN+rVV10", "starting_structure": "a measured one from the Crystallography Open Database"}, "values": {"host_band_gap_eV": 0.77, "stable_charges": [0], "transition_levels": []}, "ground_state": {"method": "r²SCAN+rVV10", "program": "our DFT code", "energy_above_hull_meV_per_atom": 339, "magnetic_order": "none"}, "notes_on_the_results": {"notes": ["Charges from +2 to −2 were calculated, in a supercell of 124 atoms whose images lie 11.9 Å apart. There, at one mean-value k-point, away from Γ, VASP relaxed 18 defect structures with PBEsol, and then, with r²SCAN+rVV10, the best at each charge that the defect held. A relaxation stops, often at its first step in the second functional, once it is predicted to gain under 4 meV more in the first or 8 meV in the second, and that gain is counted. One that runs out of steps may have up to 50 meV left. The size correction (after Kumagai and Oba) uses a static permittivity of 3.8 to 6.5 by axis, from our DFT code's perturbation theory with r²SCAN. That functional gives this crystal a direct gap of only 0.53 eV, so the permittivity is a rough one, from a coarse k-mesh that avoids the points of high symmetry. Of two sites it is on the one that is lowest at a charge of 0, by 0.39 eV in PBEsol. Its other charges were started only there, and on another site its levels may differ. Of the twelve sites that C has, only three were calculated.", "The defect is neutral at every Fermi level, with no level found in the gap. No positive state was found to be stable in the gap. No negative state was found to be stable in the gap.", "Counting from the valence-band top, the study from r²SCAN+rVV10's energies, in the same gap, has no level in the gap.", "At a charge of 0, with two unpaired electrons and 30% of the atoms' spin on one N, one N atom nearby moves 1.2 Å, into the empty site, and then has 1 C at 1.28 Å.", "At a charge of 0, HSE06 leaves a force of 0.7 eV/Å, net of any in the perfect cell, on an atom, so that state might gain up to some tenths of an eV by relaxing.", "It didn't settle on every site, so a lower one may have been missed.", "The remaining notes are on the crystal's structure and ground state.", "At its size, the gap in r²SCAN+rVV10 is typically 20 to 40% too narrow, by our tests, and can be under half the real one."], "on_the_method": {"known_error": "This sort of defect wasn't checked systematically, but donors' levels deeper than 0.1 eV were 0.3 eV from measured ones on average, and anion vacancies' 0.5 eV."}}, "run_times": {"this_property": ["Our DFT code, r²SCAN single point, 2 runs (62 atoms): 10 s (16 k-points) and 26 s (60 k-points) on 16 vCPUs (AMD EPYC).", "Our DFT code, r²SCAN single point with band energies, 2 runs (62 atoms, 36 k-points): 38 s (bands at 58 k-points) and 1.7 min (bands at 112 k-points) on 16 vCPUs.", "Our DFT code, HSE06 single point with band energies (62 atoms, 12 k-points, bands at 3 k-points): 3.9 min on 32 vCPUs (Intel Xeon).", "Our DFT code, r²SCAN single point with band energies (62 atoms, 30 k-points, bands at 4 k-points): 26 s on 16 vCPUs (Intel Xeon).", "Our DFT code, r²SCAN DFPT permittivity and Born charges with their ground state (62 atoms, 12 k-points): 6.7 min on 16 vCPUs (AMD EPYC).", "Our DFT code, r²SCAN DFPT Γ-point phonons with their ground state (62 atoms, 12 k-points): 5.0 min on 16 vCPUs (Intel Xeon).", "pydefect, finite-size charge corrections, 12 runs: 2 to 3 s each on 4 vCPUs, summing to 28 s.", "Its runs, timed or not, include those on the perfect crystal, and the semilocal search for the defect's structures."]}}